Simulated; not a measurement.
{"formula": "Y2VIr3", "space_group": "R-3m", "property": "electron–phonon coupling and superconductivity", "method": {"name": "Harmonic phonons and their coupling to the electrons by linear response in r²SCAN, without spin–orbit coupling, and then the isotropic Eliashberg equations, with an assumed μ* of 0.13, the conventional value (arXiv:cond-mat/9604124), which we take at the phonons' root mean square energy", "program": "dft", "known_error": "In our tests on 39 superconductors it gave 0.3 to 5.5 times the measured transition temperature, and typically 1.3 times, on 20 its λ was typically 1.5 times the value inferred from experiment, and a few metals that hardly superconduct, or don't, got transitions of up to 12 K."}, "notes": ["The mesh of phonons stands for a supercell 12 Å wide. The electrons' smearing of 0.4 eV, with which the phonons were calculated, can hide a weak charge-density wave. For the sums over the Fermi surface, the phonons and their coupling were interpolated onto a much denser mesh.", "With an eighth of the points on the mesh for the Fermi surface, λ comes out within 1%. The full mesh's density of states is within 3% of the converged one. The phonons' own mesh wasn't refined. At q = (0, 0, 1.5) and q = (0.5, 0, 0.5) in the reciprocal axes of the cell that is given, where a distortion would double the primitive cell, the phonons are merely interpolated, so an instability there could be missed.", "Spin–orbit coupling is left out, which may matter with Ir.", "A transition temperature of zero means that none was found down to 0.1 K."], "values": {"electron_phonon_coupling_lambda": 0.32, "lambda_by_the_element_that_moves": {"Y": 0.09, "V": 0.08, "Ir": 0.15}, "three_lowest_branches_share_of_lambda_percent": 18, "most_strongly_coupled_share_of_the_zone_that_gives_half_of_lambda_percent": 46, "superconducting_temperature_K": 0.0, "superconducting_temperature_at_other_mu_star_K": {"0.10": 0.17, "0.16": 0}, "superconducting_temperature_anisotropic_K": 0.0, "sommerfeld_coefficient_with_phonon_enhancement_mJ_per_K2_per_mol_of_formula_units": 10, "states_of_both_spins_at_fermi_level_per_eV_per_atom": 0.56, "plasma_energy_eV": 4.6, "root_mean_square_fermi_speed_1e6_m_per_s": 0.51, "coupling_weighted_logarithmic_mean_phonon_energy_meV": 18, "coupling_weighted_root_mean_square_phonon_energy_meV": 21, "lambda_times_mean_square_phonon_energy_meV2": 140, "phonon_energy_below_which_half_of_lambda_lies_meV": 18, "highest_phonon_energy_meV": 33}, "structure": {"cell": {"a": 5.555, "c": 11.942}, "sites": [["Y", "6c", 0, 0, 0.373], ["V", "3a", 0, 0, 0], ["Ir", "9d", 0.5, 0, 0.5]], "relaxed_in": "r²SCAN", "starting_structure": "a guess, made by putting other elements into another crystal's structure, and relaxing or resizing it with learned potentials"}, "ground_state": {"method": "r²SCAN", "program": "dft", "energy_above_hull_meV_per_atom": 0, "magnetic_order": "none"}, "run_times": {"this_property": ["r²SCAN single point, 2 runs (6 atoms): 5 s (80 k-points) and 21 s (10×10×10 k-mesh) on 4 vCPUs (Intel Xeon).", "r²SCAN relaxation (6 atoms, 500 k-points, 3 steps): 18 s on 4 vCPUs (Intel Xeon).", "r²SCAN DFPT electron–phonon coupling with its ground state, Boltzmann resistivity and Eliashberg equations (6 atoms, 432 k-points, 16-point q-mesh, 8,192-point fine k- and q-mesh): 17 min on 60 vCPUs (Intel Xeon).", "Together these used 17 vCPU-hours."]}}